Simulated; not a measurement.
{"formula": "Tl2MoSCl5", "space_group": "I4mm", "property": "effective masses", "method": {"name": "r²SCAN+U+rVV10 without spin–orbit coupling or phonons, as the bare bands' conductivity masses, averaged over each edge's carriers at 300 K", "program": "The DFT code and BoltzTraP2 26.3.1"}, "notes": ["A carrier's mass is the harmonic mean over directions.", "The distance to the next band is the least at one k-point, among the states within 0.1 eV of the edge.", "The masses are averaged over magnetic domains.", "Spin–orbit coupling on its heavy atoms can change the masses markedly.", "The moments are held in their order, which a real crystal may have lost at 300 K. Another order, even of nearly the same energy, can halve or double a heavy mass.", "These masses can depend strongly on the U, and with the same U two codes differed by a quarter in one of our tests. Real carriers in such a crystal may hop as small polarons, which are left out.", "The remaining notes are on the crystal's structure and ground state.", "r²SCAN+U+rVV10 can choose the wrong magnetic order, or give one to a crystal that really has none."], "caution": "Some of these results are doubtful; see the notes after them.", "structure": {"cell": {"a": 7.018, "c": 9.336}, "sites": [["Tl", "4b", 0, 0.5, 0], ["Mo", "2a", 0, 0, 0.2267], ["S", "2a", 0, 0, -0.0033], ["Cl", "2a", 0, 0, 0.4936], ["Cl", "8c", 0.2424, 0.2424, 0.2516]], "relaxed_in": "r²SCAN+U+rVV10 (U = 2.7 eV on Mo)", "starting_structure": "a calculated one from the Alexandria database"}, "values": {"electron_mass_mₑ": 5.7, "electron_masses_by_direction_mₑ": {"in the ab plane": 6.6, "along c": 4.5}, "electron_density_of_states_mass_mₑ": 4.8, "effective_density_of_conduction_states_at_300_K_per_cm3": 2.6e+20, "distance_to_the_next_conduction_band_of_its_spin_eV": 0.01, "hole_mass_mₑ": 1.7, "hole_masses_by_direction_mₑ": {"in the ab plane": 2.5, "along c": 1.0}, "hole_density_of_states_mass_mₑ": 1.7, "effective_density_of_valence_states_at_300_K_per_cm3": 5.4e+19, "distance_to_the_next_valence_band_of_its_spin_eV": 0.21}, "ground_state": {"method": "r²SCAN+U+rVV10", "program": "dft", "energy_above_hull_meV_per_atom": 114, "magnetic_order": "antiferromagnetic"}, "notes_on_the_results": {"notes": ["The magnetic cell is twice as large as the crystal's primitive cell. That folds the bands, so the next band can be the same one, brought from another wavevector.", "The remaining notes are on the crystal's structure and ground state.", "The gap in r²SCAN+U+rVV10 may be too narrow, but a U on Mo or W can also open a gap in a crystal that is really a metal."], "on_the_method": {"known_error": "We have no test on magnets or on bands as narrow as its electrons', whose masses depend strongly on the functional and the U, and whose real carriers often hop as small polarons."}}, "run_times": {"this_property": ["r²SCAN+U+rVV10 single point with band energies, 5 runs (18 atoms, 96 k-points, spin-polarised): from 31 s (bands at 26 k-points) to 4.3 min (bands at 320 k-points) on 16 vCPUs (Intel Xeon), summing to 11 min.", "BoltzTraP2, band interpolation and Boltzmann transport (18 atoms, 12 bands, 274 irreducible k-points): 5 s on 4 vCPUs (Intel Xeon).", "Together these used 2.9 vCPU-hours."]}}